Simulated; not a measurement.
{"formula": "GeAsTe3", "space_group": "P2_1/m", "property": "surface energy and work function", "of": {"face": "(1 0 0)", "terminations": ["half a plane of Ge, with Te at 0.18 Å beneath it as cut", "half a plane of Ge, with Te at 1.34 Å beneath it as cut"]}, "method": {"name": "r²SCAN+rVV10 on a slab", "program": "dft", "known_error": "In our r²SCAN tests, work functions were 0.2 eV too low on average and up to 0.7 (37 faces of 16 crystals), and five elements' mean surface energies within 21% of measurement; compounds' are untested."}, "notes": ["The surface stress is rough: in our test on one face of a metal, it went from 0.8 to 1.9 N/m with the mesh and the thickness.", "The cut leaves half of one plane on each side, and a face that ends in a whole plane can have very different values.", "The cut breaks 7.2 Ge–Te (2.79 to 3.07 Å) and 2.4 As–Te (3.11 Å) bonds per nm², for the two new faces together.", "The slab's two sides differ, so its energy and stress are their means, and any pair of numbers is in the order of the terminations.", "The slab is bare and stoichiometric. A learned potential (PET-OMat) chose its cut and starting positions, from which r²SCAN+rVV10 relaxed it, with its middle held. A reconstruction may have been missed, and no other thickness was tried.", "The values leave out spin–orbit coupling."], "caution": "Some of these results are doubtful; see the notes after them.", "values": {"mean_surface_energy_J_per_m2": 0.35, "work_function_eV": [4.67, 5.0], "mean_tensile_surface_stress_averaged_over_directions_N_per_m": 0.3, "outer_atoms_move_out_from_slab_middle_A": [{"Ge": -0.25}, {"Ge": -0.04}]}, "structure": {"cell": {"a": 7.128, "b": 3.934, "c": 10.529, "beta": 103.98}, "sites": [["Ge", "2e", 0.2267, 0.25, 0.0036], ["As", "2e", 0.3803, 0.25, 0.3507], ["Te", "2e", 0.5157, 0.25, 0.8295], ["Te", "2e", 0.7468, 0.25, 0.495], ["Te", "2e", 0.9672, 0.25, 0.1656]], "relaxed_in": "r²SCAN+rVV10", "starting_structure": "a calculated one from the Alexandria database", "slab": {"atoms": 40, "thickness_A": 13.8, "surface_cell": {"a": 3.93, "b": 21.06, "gamma": 90.0}}}, "ground_state": {"method": "r²SCAN+rVV10", "program": "dft", "energy_above_hull_meV_per_atom": 52, "magnetic_order": "none"}, "notes_on_the_results": {"notes": ["The atoms of so soft a crystal can stay where the learned potential left them, with forces under the limit, so the outer atoms' moves are unsure.", "Another cut of this face gives 0.32 J/m², as the mean of its two sides.", "Another cut of this face gives 0.42 J/m².", "The remaining notes are on the crystal's structure and ground state.", "Another structure of this formula, one built by analogy with a form of SnGeTe₃, in space group P-31m, whose strongest bonds, judged by their lengths, form layers, lies 37 meV per atom below the crystal."]}, "run_times": {"this_property": ["The learned potential PET-OMat, first guess at the structure, which DFT may not use (10 atoms): 12 s on 4 vCPUs (AMD EPYC).", "The learned potential PET-OMat, screening and relaxations of candidate slabs, 3 runs (at most 112 atoms): from 47 s (1 face) to 3.6 min (13 faces) on 16 vCPUs (AMD EPYC), summing to 5.2 min.", "r²SCAN+rVV10 relaxation in a fixed cell (20 atoms, 40 k-points, cell with vacuum, 6 steps): 5 s on one H100 GPU.", "r²SCAN+rVV10 relaxation in a fixed cell, 6 runs (cell with vacuum): from 58 s (20 atoms, 40 k-points, 8 steps) to 3.7 min (40 atoms, 20 k-points, 8 steps) on 16 vCPUs, summing to 12 min.", "r²SCAN+rVV10 single point, 2 runs: 58 s (10 atoms, 700 k-points) and 2.1 min (20 atoms, 70 k-points, cell with vacuum) on 4 vCPUs.", "r²SCAN+rVV10 single point, 11 runs: from 22 s (10 atoms, 840 k-points) to 2.5 min (40 atoms, 49 k-points, cell with vacuum) on 16 vCPUs, summing to 13 min.", "Together these used 8.1 vCPU-hours and 5 s of an H100.", "These runs were for 7 cuts of its faces together."]}}